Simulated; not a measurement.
{"formula": "Li2Ti2CoIrGe2", "space_group": "P-4m2", "property": "spin–orbit splittings at the band edges", "method": {"name": "r²SCAN with spin–orbit coupling", "program": "dft", "known_error": "In our tests on 11 semiconductors with no atom heavier than tellurium, r²SCAN's split-off energies were typically 5% under the measured ones (in Carrier and Wei, arXiv:cond-mat/0403409), while its gaps are usually too narrow, and its spin splittings have had only one test against measurement (Sakano et al., arXiv:1205.3005)."}, "notes": ["The bands, and so the gap, were made self-consistent with spin–orbit coupling, with no atom moved.", "Coordinates of k are in the reciprocal axes of the conventional cell.", "The remaining notes are on the crystal's structure and ground state.", "r²SCAN puts the magnetic metals Cr, Fe and Co too low in energy beside many of their compounds, so one that has been made can seem unstable, most of all where that element is among its competing phases.", "In an intermetallic compound, boride, carbide or silicide of a transition metal, the gap in r²SCAN can be too wide as well as too narrow."], "structure": {"cell": {"a": 4.172, "c": 5.958}, "sites": [["Li", "1a", 0, 0, 0], ["Li", "1c", 0.5, 0.5, 0.5], ["Ti", "2g", 0, 0.5, 0.2393], ["Co", "1b", 0.5, 0.5, 0], ["Ir", "1d", 0, 0, 0.5], ["Ge", "2g", 0, 0.5, 0.7622]], "relaxed_in": "r²SCAN", "starting_structure": "a calculated one from the Open Quantum Materials Database"}, "values": {"r²SCAN_gap_without_the_coupling_eV": 1.21, "r²SCAN_gap_with_the_coupling_eV": 1.19, "valence_top_at": "R", "conduction_bottom_at": "near k = (0.4, 0.38, 0)", "valence_spin_splitting_meV": 0, "valence_spin_splitting_coefficient_α_eV_Å": "under 0.05", "conduction_spin_splitting_meV": 37}, "ground_state": {"method": "r²SCAN", "program": "dft", "energy_above_hull_meV_per_atom": 7, "magnetic_order": "none"}, "notes_on_the_results": {"notes": ["Without the coupling, neither edge is a threefold level that lies clear of the other bands, so no split-off energy is given.", "Spins at the valence edge: the band's two branches lie within 1 meV of each other. Near R they have no splitting that is linear in k, or one with a coefficient under 0.05 eV Å. The fit gives about 0.021, which is too small to be resolved here.", "Spins at the conduction edge: the band's two branches lie 37 meV apart. The edge is a valley away from the k-points at which time reversal makes them meet, so it has no linear coefficient. Of such points the band comes nearest to the edge at M, 25 meV higher, near which its branches part by 2αk, with α of 0.14 eV Å across [0 0 1] and next to nothing along it."]}, "run_times": {"this_property": ["r²SCAN+SOC single point with band energies (8 atoms, 96 k-points, with a search for the band edges over many further k-points): 19 s on 16 vCPUs (Intel Xeon)."]}}